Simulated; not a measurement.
{"subject": "Diffusion of one Pt adatom on Cu(100) under 3% of biaxial compression", "series": ["Adatoms on Cu(100) under 3% of biaxial compression, in which the adatom changes", "Pt adatoms on Cu(100), under strain, in which the biaxial strain changes"], "substrate": "The cell has Cu₈₀ and one adatom, in 9.77 × 9.77 Å at 90°, and is 22.6 Å high. It was cut from the fcc crystal (a = 3.561 Å in r²SCAN+rVV10), with close-packed rows along x, and its lowest 32 atoms are held. The clean slab was relaxed in each semilocal method, also from one random shake, which found nothing lower by over 0.02 eV. No other reconstruction was tried, whatever the real face does.", "method": {"r²SCAN+rVV10": "Plane-wave PAW in the DFT code, with a cutoff of 570 eV (the middle of a smooth one), 3 × 3 k-points centred on Γ, Gaussian smearing of 0.15 eV extrapolated to zero, and a dipole correction. Sites and saddles were run without spin, unless a test of each found a lower magnetic state. Each site and saddle is converged to 0.03 eV/Å on DFT's own forces, and each saddle's DFT curvature along its path is negative or nearly zero, unless a doubt says otherwise. Forces had an SCF tolerance of 1e-6 eV an atom, which is looser than the default. Each energy had the default, and the program's search for lower electronic states.", "PBEsol": "Converged in the same way at its own lattice constant (+0.1%), with a cutoff of 420 eV. Its points began at r²SCAN+rVV10's, and it had no search of its own for other sites or paths.", "RPBE": "Converged in the same way at its own lattice constant (+3.2%), with a cutoff of 420 eV. Its points began at r²SCAN+rVV10's, and it had no search of its own for other sites or paths.", "search": "The learned potential PET-MAD-S v1.6.0, corrected to this case's 14 r²SCAN+rVV10 points, proposed the structures. From 3 unlike places it found 1 site and traced 1 path between sites, and 2 exchanges with one surface atom, of which DFT followed the lowest if it came within about 0.6 eV of the hops. Every energy here is DFT's, but which sites a saddle joins, and the stability of each point in other directions, rest on that corrected potential.", "left_out": "The energies have no zero-point or thermal part, and no spin–orbit coupling. The cell is neutral, and the surface has no defects but those named."}, "known_errors": ["No measurement on a strained, capped, alloyed or partly covered metal was compared. Against 87 measured barriers on flat faces, mostly of metals, r²SCAN+rVV10's median error is 26% (0.08 eV), more often too high than too low, which misses our mark of 20%. Between cases that share an adatom or a substrate and differ by over 0.1 eV, it has the right order in 169 of 186 pairs, with a mean error of 47% of the mean difference. The measurements have errors too, and those of different laboratories sometimes differ severalfold. On the 67 that all three have, the median errors are 25% in r²SCAN+rVV10, 26% in PBEsol and 19% in RPBE.", "Against 26 measured adsorption energies of metal atoms, nearly all on metals, r²SCAN+rVV10's median error is 26% (0.53 eV; always guessing the measured median gives 15%), and it binds too strongly in 21. That misses our mark of 10%.", "A harder search from other starts, begun on another potential, was made for 24 random cases of this sort. It changed none of 31 barriers by over 0.03 eV, and 2 more had a value in only one of the searches. Rearranged structures are only met by chance, and it met one over 0.1 eV below the usual search's lowest in 1 of those cases. In one its lowest site was 1.6 eV (20%) higher.", "In 15 random cases on flat metals, two more layers with a finer k-mesh and more vacuum changed barriers by a mean of 0.01 eV (2% of their mean size) and at most 0.03 eV, and adsorption energies by a mean of 0.04 eV (1% or less of their mean size) and at most 0.14 eV. In 1 case the larger cell gave no barrier. In one more the two cells' lowest sites were unlike structures, 2.8 eV apart.", "In 11 random cases on flat metals, a wider cell changed barriers by a mean of 0.01 eV (3% of their mean size) and at most 0.07 eV, and adsorption energies by a mean of 0.04 eV (1% of their mean size) and at most 0.11 eV. In one more the two cells' lowest sites were unlike structures, 1.1 eV apart."], "meanings": "An adsorption energy is from the clean slab and the free atom, and is negative where the atom binds. A barrier for hopping is the highest saddle on the lowest route that was found from the adatom's lowest site to a copy of it, less that site's energy. A structure counts as rearranged, and not as a site, if an atom of the slab has left its place, or if the adatom lies over 2 Å below where it would touch the slab from above (by covalent radii).", "energies_eV": {"barrier for hopping, in the easiest direction": {"r²SCAN+rVV10": 0.906, "PBEsol": 0.91, "RPBE": 0.82}, "adsorption energy": {"r²SCAN+rVV10": -5.348, "PBEsol": -5.525, "RPBE": -4.367}}, "not_found": ["The barrier for exchange with a surface atom isn't given in r²SCAN+rVV10, PBEsol and RPBE, as r²SCAN+rVV10's lowest route slides a whole endless row of the surface, which only so small a cell allows. That route's top lies 1.03, 1.03 and 0.85 eV above the site."], "agreement_between_methods": ["The barrier for hopping spans 0.090 eV among these 3 methods, or 10% of their mean size.", "The adsorption energy spans 1.158 eV among these 3 methods, or 23% of their mean size.", "They agree on the sign of each energy that more than one of them gives."], "rates_per_second": {"about": "At 25, 100, 250 and 400 °C, for crossing one copy of that saddle from the site that its barrier counts from, by transition-state theory with no tunnelling or recrossing. Every method takes r²SCAN+rVV10's prefactors, which treat the adatom alone, on a held slab, as a quantum harmonic oscillator. The prefactors haven't been checked against measurements, and an error of 0.1 eV in a barrier changes a rate 49-fold at 25 °C and 5.6-fold at 400 °C.", "hopping, in the easiest direction": {"prefactor": "2.5e12, 2.5e12, 2.5e12, 2.5e12 (from vibrations of 2.7, 2.7 and 4.1 THz at the site, and 2.7 and 4.4 THz across the saddle)", "r²SCAN+rVV10": "1.2e-3, 1.4e0, 4.6e3, 4.1e5", "PBEsol": "1.0e-3, 1.3e0, 4.3e3, 3.8e5", "RPBE": "3.4e-2, 2.1e1, 3.1e4, 1.8e6", "fastest_over_slowest": "33, 16, 7.4, 4.7"}}, "routes_in_r²SCAN+rVV10": {"barrier for hopping, in the easiest direction": "Routes of this height span the whole plane. On the corrected potential one of them has 1 move, of 2.4 Å, and advances by (0.0, -2.4) Å."}, "sites_and_saddles_in_r²SCAN+rVV10": {"lowest site": {"place": "a fourfold hollow", "nearest_neighbours_A": "4 Cu at 2.44", "height_over_the_clean_slab's_outermost_atom_A": 1.73, "most_displaced_atom_of_the_slab": "Cu, by 0.07 Å", "adatom's_Bader_charge_e": -0.54, "adatom's_Hirshfeld_moment_muB": 0.0, "change_in_the_work_function_eV": 0.01, "atoms_around_the_adatom_A": "Pt 0.00 0.00 0.00; Cu -1.26 1.26 -1.68; Cu 1.26 -1.26 -1.68; Cu -1.26 -1.26 -1.68; Cu 1.26 1.26 -1.68; Cu 0.00 0.00 -3.54"}, "saddle of the hop": {"energy_over_the_lowest_site_eV": 0.906, "place": "a bridge", "nearest_neighbours_A": "2 Cu at 2.34", "height_over_the_clean_slab's_outermost_atom_A": 1.82, "most_displaced_atom_of_the_slab": "Cu, by 0.15 Å", "adatom's_Bader_charge_e": -0.5, "adatom's_Hirshfeld_moment_muB": 0.0, "change_in_the_work_function_eV": 0.04, "adatom's_rough_share_of_the_motion_along_the_path": 0.88, "atoms_around_the_adatom_A": "Pt 0.00 0.00 0.00; Cu 1.32 0.00 -1.93; Cu -1.32 0.00 -1.93; Cu -1.21 2.40 -1.72; Cu 1.21 -2.40 -1.72; Cu -1.21 -2.40 -1.72; Cu 1.21 2.40 -1.72; Cu 0.00 1.23 -3.66; Cu 0.00 -1.23 -3.66; Cu 3.69 0.00 -1.84; Cu -3.69 0.00 -1.84"}, "saddle of the exchange, whose barrier isn't given": {"nearest_neighbours_A": "1 Cu at 2.38, 2 Cu at 2.42, 2 Cu at 2.52", "height_over_the_clean_slab's_outermost_atom_A": 1.4, "most_displaced_atom_of_the_slab": "Cu, by 2.42 Å, with its neighbours 2 Cu at 2.32, 1 Pt at 2.38, 1 Cu at 2.72, 1 Cu at 2.74 Å", "adatom's_Bader_charge_e": -0.62, "adatom's_Hirshfeld_moment_muB": 0.0, "change_in_the_work_function_eV": 0.07, "adatom's_rough_share_of_the_motion_along_the_path": 0.46, "atoms_around_the_adatom_A": "Pt 0.00 0.00 0.00; Cu -2.37 -0.01 0.18; Cu 1.50 1.28 -1.40; Cu 1.49 -1.29 -1.40; Cu -1.05 -2.00 -1.13; Cu -1.05 2.00 -1.12; Cu 0.18 -0.01 -3.09; Cu -2.20 -0.01 -3.18; Cu -3.45 1.25 -1.44; Cu -3.45 -1.26 -1.44; Cu 0.21 2.44 -3.22; Cu 0.21 -2.45 -3.22; Cu 1.28 3.67 -1.40; Cu 1.28 -3.68 -1.40; Cu 2.65 -0.01 -3.20"}, "end of the exchange": {"nearest_neighbours_A": "1 Cu at 2.46, 2 Cu at 2.48, 2 Cu at 2.53, 1 Cu at 2.58, 1 Cu at 2.59, 1 Cu at 2.60, 1 Cu at 2.63", "height_over_the_clean_slab's_outermost_atom_A": 0.13, "most_displaced_atom_of_the_slab": "Cu, by 2.52 Å, with its neighbours 1 Cu at 2.38, 1 Cu at 2.42, 1 Cu at 2.43, 1 Pt at 2.46 Å", "place": "in the place of the atom that it pushed out", "adatom's_Bader_charge_e": -0.68, "adatom's_Hirshfeld_moment_muB": 0.0, "change_in_the_work_function_eV": -0.16, "atoms_around_the_adatom_A": "Pt 0.00 0.00 0.00; Cu -1.33 1.33 1.59; Cu 2.48 0.03 -0.10; Cu -0.04 -2.48 -0.10; Cu -0.04 2.53 -0.07; Cu -2.53 0.03 -0.07; Cu 1.20 -1.20 -1.94; Cu 1.19 1.25 -1.94; Cu -1.26 -1.20 -1.94; Cu -1.26 1.25 -1.94; Cu 2.40 -2.41 -0.12; Cu 2.40 2.47 -0.12; Cu -2.48 -2.41 -0.12; Cu -2.52 2.51 -0.10; Cu -0.03 0.02 -3.80"}}, "clean_surface": {"work_function_eV": {"r²SCAN+rVV10": 4.7, "PBEsol": 4.73, "RPBE": 4.38}, "top_layer's_d_band_centre_from_the_Fermi_level_eV": {"r²SCAN+rVV10": {"Cu": -2.59}}}, "free_atom": {"moment_muB": {"r²SCAN+rVV10": 2.0, "PBEsol": 2.0, "RPBE": 2.0}, "has_fractional_occupations_in": ["PBEsol"]}, "run_times": ["r²SCAN+rVV10 relaxation of a bulk metal in the DFT code (1 atoms): 8 s on 8 vCPUs (AMD EPYC).", "r²SCAN+rVV10 relaxation of a clean slab (80 atoms): 342 s on 16 vCPUs (AMD EPYC).", "search for sites and paths on the learned potential PET-MAD-S v1.6.0 (81 atoms): 324 s on 8 vCPUs (AMD EPYC).", "r²SCAN+rVV10 single points that steer the search in the DFT code, 4 runs (81 atoms): 13 to 19 s each on one H100.", "search for sites and paths on the learned potential PET-MAD-S v1.6.0, corrected to the DFT points so far, 3 runs (81 atoms): 150 to 208 s each on 8 vCPUs (AMD EPYC, Intel Xeon).", "r²SCAN+rVV10 points that settle a minimum, and its search for lower states, in the DFT code, 2 runs (81 atoms): 42 to 43 s each on one H100.", "r²SCAN+rVV10 points that settle a saddle, and its search for lower states, in the DFT code, 2 runs (81 atoms): 47 to 48 s each on one H100.", "r²SCAN+rVV10 single point of a clean slab, with the search for lower states, in the DFT code (80 atoms): 876 s on 16 vCPUs (Intel Xeon).", "r²SCAN+rVV10 states of a free atom in the DFT code (1 atoms): 323 s on 8 vCPUs (AMD EPYC).", "r²SCAN+rVV10 single points for the adatom's vibrations in the DFT code, 2 runs (81 atoms): 29 to 32 s each on one H100.", "PBEsol relaxation of a bulk metal in the DFT code (1 atoms): 7 s on 8 vCPUs (AMD EPYC).", "PBEsol relaxation of a clean slab, 2 runs (80 atoms): 25 to 311 s each on 16 vCPUs (AMD EPYC).", "PBEsol single point of a clean slab, with the search for lower states, in the DFT code (80 atoms): 374 s on 16 vCPUs (AMD EPYC).", "PBEsol states of a free atom in the DFT code (1 atoms): 16 s on 8 vCPUs (AMD EPYC).", "PBEsol points that settle a minimum, and its search for lower states, in the DFT code (81 atoms): 30 s on one H100.", "PBEsol points that settle a saddle, and its search for lower states, in the DFT code, 2 runs (81 atoms): 29 to 30 s each on one H100.", "RPBE relaxation of a bulk metal in the DFT code (1 atoms): 6 s on 8 vCPUs (AMD EPYC).", "RPBE relaxation of a clean slab, 2 runs (80 atoms): 24 to 335 s each on 16 vCPUs (AMD EPYC).", "RPBE single point of a clean slab, with the search for lower states, in the DFT code (80 atoms): 317 s on 16 vCPUs (AMD EPYC).", "RPBE states of a free atom in the DFT code (1 atoms): 24 s on 8 vCPUs (AMD EPYC).", "RPBE points that settle a minimum, and its search for lower states, in the DFT code (81 atoms): 39 s on one H100.", "RPBE points that settle a saddle, and its search for lower states, in the DFT code, 2 runs (81 atoms): 32 to 43 s each on one H100."]}